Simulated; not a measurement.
{"formula": "C2H8Cl3CuN", "space_group": "P-1", "property": "electric field gradients and quadrupole couplings", "method": {"name": "r²SCAN+rVV10", "program": "dft", "known_error": "In our tests on 74 crystals, none a known magnet or with a U, 83 quadrupole couplings lay typically 10% from the measured ones, but small ones can be far off, and in four salts with nearly degenerate d orbitals Fe's Mössbauer splittings were mostly 1.6 to 3 times too large."}, "notes": ["The gradients are for atoms at rest. Vzz is the tensor's principal value of largest size. A coupling is the size of eQVzz/h, for the isotope's tabulated quadrupole moment Q (Stone, IAEA, INDC(NDS)-0833, 2021). A site's number counts its element's sites in the structure's order.", "The gradients are those of the magnetic state, whose order, uneven filling of the orbitals or slight distortion can give a site a gradient or an asymmetry that the structure's symmetry forbids. Where it makes a site's atoms differ, the largest is given. An NQR line leaves out the hyperfine field of that order, which would split it.", "Our tests had no ²H, and no ¹⁴N in a molecule. Where water or a CH₃, NH₃ or NH₄ group turns, a measured coupling is an average, and can be far smaller.", "The remaining notes are on the crystal's structure and ground state.", "r²SCAN binds monovalent Cu in halides too weakly against divalent Cu and the metal, by 0.3 to 0.5 eV for each Cu atom in our tests against measurement. So it makes the real CuCl, CuBr and CuI unstable, and halides with less Cu too stable.", "Without a U, the gap in r²SCAN+rVV10 of a compound with moments on an open d shell can be several times too narrow.", "r²SCAN+rVV10 can choose the wrong magnetic order, or give one to a crystal that really has none."], "caution": "Some of these results are doubtful; see the notes after them.", "structure": {"cell": {"a": 8.259, "b": 9.473, "c": 10.366, "alpha": 74.65, "beta": 69.29, "gamma": 65.58}, "sites": [["N", "2i", 0.1244, 0.4925, 0.2339], ["N", "2i", 0.2028, 0.9712, 0.6734], ["H", "2i", 0.0109, 0.6669, 0.7142], ["H", "2i", 0.0174, 0.9157, 0.6177], ["H", "2i", 0.0156, 0.587, 0.207], ["H", "2i", 0.0525, 0.883, 0.3661], ["H", "2i", 0.0662, 0.0237, 0.2137], ["H", "2i", 0.1067, 0.4889, 0.338], ["H", "2i", 0.118, 0.3556, 0.1076], ["H", "2i", 0.1964, 0.0542, 0.7241], ["H", "2i", 0.226, 0.8006, 0.8489], ["H", "2i", 0.2362, 0.2479, 0.2385], ["H", "2i", 0.2786, 0.9899, 0.5717], ["H", "2i", 0.289, 0.6326, 0.1664], ["H", "2i", 0.3021, 0.7259, 0.6878], ["H", "2i", 0.3184, 0.5178, 0.0421], ["H", "2i", 0.4124, 0.4275, 0.1872], ["H", "2i", 0.44, 0.8059, 0.7252], ["Cu", "2i", 0.3525, 0.1437, 0.9137], ["Cu", "2i", 0.4198, 0.3462, 0.5716], ["C", "2i", 0.0113, -0.0033, 0.6781], ["C", "2i", 0.117, 0.3458, 0.2148], ["C", "2i", 0.2999, 0.8137, 0.7388], ["C", "2i", 0.2989, 0.5199, 0.1511], ["Cl", "2i", 0.0681, 0.1701, 0.9185], ["Cl", "2i", 0.197, 0.3064, 0.5243], ["Cl", "2i", 0.3018, 0.4021, 0.8271], ["Cl", "2i", 0.3094, 0.6073, 0.474], ["Cl", "2i", 0.4119, 0.8817, 0.0067], ["Cl", "2i", 0.4436, 0.9146, 0.3548]], "relaxed_in": "r²SCAN+rVV10", "starting_structure": "a calculated one from the Materials Project"}, "values": {"sites": {"N1": {"Vzz_1e21_V_per_m2": 2.07, "asymmetry": 0.84, "isotope": "14N", "quadrupole_coupling_size_MHz": 1.02, "highest_NQR_line_MHz": 0.981}, "N2": {"Vzz_1e21_V_per_m2": 2.06, "asymmetry": 0.83, "isotope": "14N", "quadrupole_coupling_size_MHz": 1.02, "highest_NQR_line_MHz": 0.974}, "H1": {"Vzz_1e21_V_per_m2": 2.76, "asymmetry": 0.09, "isotope": "2H", "quadrupole_coupling_size_MHz": 0.191, "highest_NQR_line_MHz": 0.147}, "H2": {"Vzz_1e21_V_per_m2": 2.78, "asymmetry": 0.06, "isotope": "2H", "quadrupole_coupling_size_MHz": 0.192, "highest_NQR_line_MHz": 0.147}, "H3": {"Vzz_1e21_V_per_m2": 2.78, "asymmetry": 0.02, "isotope": "2H", "quadrupole_coupling_size_MHz": 0.192, "highest_NQR_line_MHz": 0.145}, "H4": {"Vzz_1e21_V_per_m2": 2.72, "asymmetry": 0.06, "isotope": "2H", "quadrupole_coupling_size_MHz": 0.188, "highest_NQR_line_MHz": 0.144}, "H5": {"Vzz_1e21_V_per_m2": 2.7, "asymmetry": 0.07, "isotope": "2H", "quadrupole_coupling_size_MHz": 0.187, "highest_NQR_line_MHz": 0.143}, "H6": {"Vzz_1e21_V_per_m2": 2.87, "asymmetry": 0.05, "isotope": "2H", "quadrupole_coupling_size_MHz": 0.199, "highest_NQR_line_MHz": 0.152}, "H7": {"Vzz_1e21_V_per_m2": 2.71, "asymmetry": 0.09, "isotope": "2H", "quadrupole_coupling_size_MHz": 0.187, "highest_NQR_line_MHz": 0.145}, "H8": {"Vzz_1e21_V_per_m2": 2.84, "asymmetry": 0.05, "isotope": "2H", "quadrupole_coupling_size_MHz": 0.196, "highest_NQR_line_MHz": 0.149}, "H9": {"Vzz_1e21_V_per_m2": 2.68, "asymmetry": 0.09, "isotope": "2H", "quadrupole_coupling_size_MHz": 0.185, "highest_NQR_line_MHz": 0.143}, "H10": {"Vzz_1e21_V_per_m2": 2.73, "asymmetry": 0.09, "isotope": "2H", "quadrupole_coupling_size_MHz": 0.188, "highest_NQR_line_MHz": 0.146}, "H11": {"Vzz_1e21_V_per_m2": 2.86, "asymmetry": 0.05, "isotope": "2H", "quadrupole_coupling_size_MHz": 0.197, "highest_NQR_line_MHz": 0.15}, "H12": {"Vzz_1e21_V_per_m2": 2.74, "asymmetry": 0.08, "isotope": "2H", "quadrupole_coupling_size_MHz": 0.19, "highest_NQR_line_MHz": 0.146}, "H13": {"Vzz_1e21_V_per_m2": 2.7, "asymmetry": 0.07, "isotope": "2H", "quadrupole_coupling_size_MHz": 0.186, "highest_NQR_line_MHz": 0.143}, "H14": {"Vzz_1e21_V_per_m2": 2.71, "asymmetry": 0.09, "isotope": "2H", "quadrupole_coupling_size_MHz": 0.187, "highest_NQR_line_MHz": 0.145}, "H15": {"Vzz_1e21_V_per_m2": 2.83, "asymmetry": 0.09, "isotope": "2H", "quadrupole_coupling_size_MHz": 0.196, "highest_NQR_line_MHz": 0.151}, "H16": {"Vzz_1e21_V_per_m2": 2.75, "asymmetry": 0.09, "isotope": "2H", "quadrupole_coupling_size_MHz": 0.19, "highest_NQR_line_MHz": 0.147}, "Cu1": {"Vzz_1e21_V_per_m2": -11.6, "asymmetry": 0.38, "Vzz_axis": "at 79° to its shortest bond (to Cl)", "isotope": "63Cu", "quadrupole_coupling_size_MHz": 61.9, "highest_NQR_line_MHz": 31.7}, "Cu2": {"Vzz_1e21_V_per_m2": -14.3, "asymmetry": 0.38, "Vzz_axis": "at 79° to its shortest bond (to Cl)", "isotope": "63Cu", "quadrupole_coupling_size_MHz": 75.9, "highest_NQR_line_MHz": 38.9}, "C1": {"Vzz_1e21_V_per_m2": 3.95, "asymmetry": 0.09}, "C2": {"Vzz_1e21_V_per_m2": 3.98, "asymmetry": 0.02}, "C3": {"Vzz_1e21_V_per_m2": 3.94, "asymmetry": 0.05}, "C4": {"Vzz_1e21_V_per_m2": 3.96, "asymmetry": 0.09}, "Cl1": {"Vzz_1e21_V_per_m2": 12.3, "asymmetry": 0.37, "isotope": "35Cl", "quadrupole_coupling_size_MHz": 24.4, "highest_NQR_line_MHz": 12.5}, "Cl2": {"Vzz_1e21_V_per_m2": 13.4, "asymmetry": 0.17, "isotope": "35Cl", "quadrupole_coupling_size_MHz": 26.4, "highest_NQR_line_MHz": 13.3}, "Cl3": {"Vzz_1e21_V_per_m2": 11.6, "asymmetry": 0.71, "isotope": "35Cl", "quadrupole_coupling_size_MHz": 22.9, "highest_NQR_line_MHz": 12.4}, "Cl4": {"Vzz_1e21_V_per_m2": -10.8, "asymmetry": 0.68, "isotope": "35Cl", "quadrupole_coupling_size_MHz": 21.3, "highest_NQR_line_MHz": 11.5}, "Cl5": {"Vzz_1e21_V_per_m2": -11.1, "asymmetry": 0.39, "isotope": "35Cl", "quadrupole_coupling_size_MHz": 21.9, "highest_NQR_line_MHz": 11.2}, "Cl6": {"Vzz_1e21_V_per_m2": 11.6, "asymmetry": 0.72, "isotope": "35Cl", "quadrupole_coupling_size_MHz": 22.8, "highest_NQR_line_MHz": 12.4}}}, "ground_state": {"method": "r²SCAN+rVV10", "program": "dft", "energy_above_hull_meV_per_atom": 60, "magnetic_order": "ferrimagnetic", "kind_of_order_is_decided_in_this_method": false}, "notes_on_the_results": {"notes": ["By Löwdin's projections, Cu1's d orbitals hold 9.43 electrons, and dxy + dx²−y² − (dxz + dyz)/2 − dz² is −0.51, with z along the axis of Vzz; Cu2's d orbitals hold 9.42 electrons, and dxy + dx²−y² − (dxz + dyz)/2 − dz² is −0.52, with z along the axis of Vzz. These counts move charge from anions to cations, so they compare only between sites with like neighbours, and to about 0.03 electron. A positive imbalance makes Vzz more positive, but uneven p orbitals, which aren't counted, often outweigh it.", "Where the asymmetry is near 1, Vzz's sign and axis say little.", "The remaining notes are on the crystal's structure and ground state.", "The magnetic order is undecided, since the lowest states are too close to rank with confidence.", "The gap depends on the order: in r²SCAN+rVV10 and on the same k-points, another state, with opposed spins and no net moment, has a gap that is 0.07 eV wider."]}, "run_times": {"this_property": ["r²SCAN+rVV10 single point with electric field gradients (60 atoms, 72 k-points, spin-polarised): 2.8 min on 16 vCPUs (AMD EPYC).", "r²SCAN+rVV10 single point (60 atoms, 72 k-points, spin-polarised): 5.0 min on 16 vCPUs (AMD EPYC).", "Together these used 2.1 vCPU-hours."]}}